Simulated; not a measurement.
{"formula": "K2FeS2F", "space_group": "P-3m1", "property": "magnetic ground state among collinear orders", "method": {"name": "r²SCAN", "program": "dft", "known_error": "On insulators without a U in our tests, it told rightly whether a magnet has a net moment or is an antiferromagnet in 124 of 135, missed measured ordered moments by 0.4 μB on average, and gave an order to 9 of 22 that really have none. Its competing phases and elements may have used any of our builds. Put on one zero, their energies agreed within 0.13 meV per atom in nine of ten, but about one magnetic run in fifty ended in another state."}, "notes": ["The moments are spins alone, and a site's is that within a sphere whose radius is about 0.4 of its atom's shortest bond.", "A label such as S1 counts that element's sites, in the structure's order."], "caution": "Some of these results are doubtful; see the notes after them.", "values": {"magnetic_order": "antiferromagnetic", "kind_of_order_is_decided_in_this_method": true, "net_moment_μB_per_formula_unit": 0.0, "site_moments_μB": {"Fe": [3.81, -3.81], "S1": [0.1, -0.1], "S2": [0.1, -0.1]}, "list_of_orders": [{"order": "the ground state's order (spins opposed in 2/3 of the Fe–Fe pairs at 3.70 Å, 1/3 at 6.41 Å, 2/3 at 7.44 Å and 1/3 at 13.56 Å)", "energy_meV_per_magnetic_atom": -96}, {"order": "spins opposed in 2/3 of the Fe–Fe pairs at 3.70 Å, 2/3 at 6.41 Å, 1/3 at 7.44 Å and 1/3 at 13.56 Å", "energy_meV_per_magnetic_atom": -82}, {"order": "spins opposed in 2/3 of the Fe–Fe pairs at 3.70 Å, 2/3 at 6.41 Å, 2/3 at 7.44 Å and 1/3 at 13.56 Å", "energy_meV_per_magnetic_atom": -82}, {"order": "spins opposed in none of the Fe–Fe pairs at 3.70 Å, none at 6.41 Å, all at 7.44 Å and all at 13.56 Å", "energy_meV_per_magnetic_atom": -1.1}, {"order": "parallel spins", "energy_meV_per_magnetic_atom": 0}]}, "structure": {"cell": {"a": 3.699, "c": 20.514}, "sites": [["K", "1a", 0, 0, 0], ["K", "1b", 0, 0, 0.5], ["K", "2d", "1/3", "2/3", 0.1525], ["Fe", "2d", "1/3", "2/3", 0.6737], ["S", "2c", 0, 0, 0.2633], ["S", "2d", "1/3", "2/3", 0.3893], ["F", "2d", "1/3", "2/3", 0.9238]], "relaxed_in": "r²SCAN", "starting_structure": "a calculated one, made by putting other elements into a structure from the Materials Project or the Crystallography Open Database and relaxing it with the learned potential PET-OMat"}, "ground_state": {"method": "r²SCAN", "program": "dft", "energy_above_hull_meV_per_atom": 147}, "notes_on_the_results": {"notes": ["By their coarse meshes of k-points, the list's energies can be several meV off.", "Spins are opposed in 2/3 of the Fe–Fe pairs at 3.70 Å.", "This is the lowest state found from 22 collinear starts. The list's distances and energies, per Fe, are from rougher runs with fewer k-points, on one structure close to the final one. With the two compared states relaxed and with the full k-points, this state lies 87 meV per Fe below parallel spins. The list leaves out further states, from 0.0 up.", "In its magnetic order, a distortion strains the crystal by up to 0.6% and shifts atoms by up to 0.03 Å, which is averaged out in the structure that is given. Before that averaging, Fe has 6 S (2 at 2.48, 2 at 2.49 and 2 at 2.52 Å).", "Without a U, the gap in r²SCAN of a compound with moments on an open d shell can be several times too narrow."]}}